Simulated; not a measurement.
{"formula": "K2Cu2TiTe4", "space_group": "C222", "property": "relaxed structure and formation energy", "method": {"name": "r²SCAN+rVV10", "program": "dft"}, "notes": ["A learned potential took the relaxation's first steps, and DFT finished it. No distortion of lower symmetry was looked for, except any that an order of spins or orbitals brings, so the crystal may be unstable against one.", "The values with spin–orbit coupling rest on a further run, with no atom moved. All the others leave it out.", "The hull is built from a list of measured and predicted phases of these elements, in the same method. Most of those were relaxed by a learned potential and then loosely by DFT, which in a few left the potential's cell as it was.", "In our tests the cohesive energies of 22 transition metals missed by 0.4 eV per atom on average, and a compound carries its elements' errors in proportion.", "A label such as Cu1 counts that element's sites, in the structure's order.", "The formation energy is relative to bcc K, fcc Cu, ω-Ti (lower in r²SCAN+rVV10 than its usual form) and trigonal Te.", "Our list of phases has no other structure of this formula, so none was compared.", "r²SCAN+rVV10 puts Cu's and Ag's filled d levels too high, so such a compound's gap is typically 0.6 to 1.1 eV too narrow, and can close."], "values": {"formation_energy_eV_per_atom": -0.818, "energy_above_hull_meV_per_atom": 0, "cohesive_energy_eV_per_atom": 3.6, "band_gap_eV": 0.94, "gap_is_direct": false, "least_direct_gap_eV": 1.1, "density_g_per_cm3": 4.91, "volume_Å3_per_atom": 28.71, "magnetic_order": "none", "formation_energy_with_spin_orbit_eV_per_atom": -0.811, "band_gap_with_spin_orbit_eV": 0.93, "least_direct_gap_with_spin_orbit_eV": 1.09, "dimensions_of_bonding": 3, "is_polar": false, "nearest_neighbours_Å": {"Cu–Te": 2.6, "Ti–Te": 2.61, "K–Te": 3.65}, "neighbours": {"K": "8 Te (4 at 3.65 and 4 at 3.66 Å) [KTe₈ cube]", "Cu1": "4 Te at 2.60 Å and 2 Ti at 3.02 Å [CuTe₄ tetrahedron]", "Cu2": "4 Te at 2.60 Å and 2 Ti at 3.01 Å [CuTe₄ tetrahedron]", "Ti": "4 Te at 2.61 Å and 4 Cu (2 at 3.01 and 2 at 3.02 Å) [TiTe₄ tetrahedron]", "Te": "2 Cu at 2.60 Å, 1 Ti at 2.61 Å and 4 K (2 at 3.65 and 2 at 3.66 Å)"}, "lowest_mixture_of_other_formulas": [{"formula": "KCuTiTe3", "space_group": "P2_1/m", "share_of_atoms": 0.533, "formation_energy_eV_per_atom": -0.808, "structure_is_from": "OQMD"}, {"formula": "KCu2Te2", "space_group": "I4/mmm", "share_of_atoms": 0.222, "formation_energy_eV_per_atom": -0.491, "structure_is_by_analogy": true}, {"formula": "K4TiTe4", "space_group": "P4_2/nmc", "share_of_atoms": 0.2, "formation_energy_eV_per_atom": -1.169, "structure_is_by_analogy": true}, {"formula": "Cu", "share_of_atoms": 0.044}], "energy_above_that_mixture_meV_per_atom": -44}, "structure": {"cell": {"a": 6.034, "b": 14.208, "c": 6.029}, "sites": [["K", "4k", 0.25, 0.25, 0.2474], ["Cu", "2a", 0, 0, 0], ["Cu", "2c", 0.5, 0, 0.5], ["Ti", "2b", 0, 0.5, 0], ["Te", "8l", 0.2516, 0.395, 0.7485]], "relaxed_in": "r²SCAN+rVV10", "before_relaxation": {"source": "a guess, made by putting other elements into another crystal's structure, and relaxing or resizing it with learned potentials", "space_group": "C222", "cell": {"a": 6.102, "b": 14.315, "c": 6.105}, "sites": [["K", "4k", 0.25, 0.25, 0.246], ["Cu", "2a", 0, 0, 0], ["Cu", "2c", 0.5, 0, 0.5], ["Ti", "2b", 0, 0.5, 0], ["Te", "8l", 0.2497, 0.3964, 0.7497]]}}, "notes_on_the_results": {"notes": ["Through its 4 Te, each Cu shares edges with 2 Ti, and corners with 4 Cu (Cu–Te–Cu 110°). Through its 4 Te, Ti shares edges with 4 Cu. That count leaves out K.", "The relaxed crystal is itself among the listed phases, one built by analogy with a form of Cs₂Cu₂TiTe₄.", "No moments survive from a start with parallel spins.", "The band gap is indirect, from the zone-boundary point k = (0, 0, 0.5) to the zone-boundary point k = (0, 1, 0). The least direct gap lies at the zone-boundary point k = (0, 0, 0.5). Here k is in the reciprocal axes of the conventional cell."], "on_the_method": {"known_error": "On compounds with a large volume per atom in our tests, it missed measured formation enthalpies by 0.06 eV per atom and volumes by 1.7% on average. Its competing phases and elements may have used any of our builds. Put on one zero, their energies agreed within 0.13 meV per atom in nine of ten, but about one magnetic run in fifty ended in another state."}}, "run_times": {"relaxation_and_ground_state": ["The learned potential PET-MAD, first guess at the structure, which DFT may not use (9 atoms): 12 s on 4 vCPUs (Intel Xeon).", "r²SCAN+rVV10 single point, 3 runs (9 atoms): from 14 s (36 k-points) to 35 s (144 k-points) on 4 vCPUs (Intel Xeon), summing to 71 s.", "r²SCAN+rVV10 relaxation (9 atoms, 36 k-points, 5 steps): 30 s on 4 vCPUs (Intel Xeon).", "r²SCAN+rVV10 single point with band energies (9 atoms, 36 k-points, bands at 64 k-points): 18 s on 16 vCPUs (Intel Xeon).", "r²SCAN+rVV10 single point with band energies, 2 runs (9 atoms, 36 k-points): 18 s (bands at 5 k-points) and 25 s (bands at 15 k-points) on 4 vCPUs (Intel Xeon).", "r²SCAN+rVV10+SOC single point with band energies (9 atoms, 36 k-points, bands at 11 k-points): 10 s on 16 vCPUs (AMD EPYC).", "Together these used 18 vCPU-minutes."]}}